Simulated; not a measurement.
{"formula": "Mn2RhSe4", "space_group": "Cm", "property": "Bader charges", "method": {"name": "r²SCAN, with Bader's analysis of the density", "program": "our DFT code", "known_error": "In our tests on over 100 crystals, our DFT code's and VASP's mean charges of an element differed by 0.01 e in the median, and by about 0.3 e at most, in perchlorates, where our DFT code's match a calculation with all the electrons."}, "notes": ["Sites are numbered by element in the order of the structure's list, and are given only where an element's atoms differ by 0.05 e or more.", "A Bader charge is not an oxidation state: in a salt it's usually smaller, and in an alloy it also counts how the atoms share the space.", "Our own script averages the atoms' charges, and gives any maximum of the density on a bond between two like atoms of a non-metal or metalloid to those atoms.", "Electrons between the atoms, as in an electride, count as an atom's unless the density has a maximum there.", "The remaining notes are on the crystal's structure and ground state.", "Without a U, r²SCAN can turn an insulating sulfide or selenide with moments into a metal, as r²SCAN did GaV₄S₈ in our tests, though most such metals had no gap in HSE06 either.", "r²SCAN can give a metal moments that are too large, or that the real one lacks, and can choose the wrong order."], "caution": "The crystal's structure or ground state is in some doubt; see the notes after the results.", "values": {"mean_charges_e": {"Mn": 1.16, "Rh": 0.36, "Se": -0.67}, "charges_of_unlike_sites_e": {"Se1": -0.54, "Se2": -0.66, "Se3": -0.79, "Se4": -0.68}, "mean_basin_volumes_Å3": {"Mn": 11.4, "Rh": 15.5, "Se": 25.6}}, "structure": {"cell": {"a": 13.415, "b": 3.702, "c": 6.446, "beta": 118.46}, "sites": [["Mn", "2a", 0, 0, 0], ["Mn", "2a", 0.2555, 0, 0.2825], ["Rh", "2a", 0.5129, 0, 0.5495], ["Se", "2a", 0.1311, 0, 0.8099], ["Se", "2a", 0.3842, 0, 0.731], ["Se", "2a", 0.6193, 0, 0.3087], ["Se", "2a", 0.894, 0, 0.2593]], "relaxed_in": "r²SCAN", "starting_structure": "a calculated one from the Open Quantum Materials Database"}, "ground_state": {"method": "r²SCAN", "program": "our DFT code", "energy_above_hull_meV_per_atom": 67, "magnetic_order": "antiferromagnetic"}, "notes_on_the_results": {"notes": ["The remaining notes are on the crystal's structure and ground state.", "In its magnetic order, a distortion strains the crystal by up to 0.5% and shifts atoms by up to 0.03 Å, which is averaged out in the structure that is given."]}, "run_times": {"this_property": ["Our DFT code, r²SCAN single point with Bader charges (14 atoms, 7×7×7 k-mesh, spin-polarised): 1.9 min on 16 vCPUs (AMD EPYC)."]}}